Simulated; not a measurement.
{"formula": "Mg2MnTaN4", "space_group": "P2/m", "property": "magnetic moments under pressure", "method": {"name": "r²SCAN, from cells of slightly less and more volume with the shape and atoms relaxed, at 0 K", "program": "dft", "known_error": "In our tests of r²SCAN on three strongly magnetic metals, the net moment's fall with pressure was within 12% of the measured one in two of them, but three times too small in YFe₂, and in 29 crystals whose d ln m/d ln V was 1 or more, another meta-GGA found no magnetic order in half, and typically differed by a factor of two in the rest."}, "notes": ["The values leave out spin–orbit coupling.", "The remaining notes are on the crystal's structure and ground state.", "r²SCAN can give a metal moments that are too large, or that the real one lacks, and can choose the wrong order."], "caution": "Some of these results are doubtful; see the notes after them.", "values": {"log_moment_slope_with_log_volume": 0.83, "hydrostatic_bulk_modulus_GPa": 184}, "structure": {"cell": {"a": 5.205, "b": 3.095, "c": 5.287, "beta": 107.7}, "sites": [["Mg", "1a", 0, 0, 0], ["Mg", "1e", 0.5, 0.5, 0], ["Mn", "1f", 0, 0.5, 0.5], ["Ta", "1g", 0.5, 0, 0.5], ["N", "2m", 0.2537, 0, 0.7401], ["N", "2n", 0.2539, 0.5, 0.273]], "relaxed_in": "r²SCAN", "starting_structure": "a calculated one from the Alexandria database"}, "ground_state": {"method": "r²SCAN", "program": "dft", "energy_above_hull_meV_per_atom": 64, "magnetic_order": "ferromagnetic"}, "notes_on_the_results": {"notes": ["With 2% less and more volume (steps of 0.02 in ln V), and the shape and atoms relaxed, in the same magnetic order, the pressure changes by +3.77 and −3.58 GPa, which is a bulk modulus of 184 GPa. Each 1% of volume changes a by 0.29%, b by 0.37% and c by 0.29%, and the angles too.", "The integral of the spin density's size, which is 0.51 μB per atom, changes by −1.89% when squeezed and by +1.43% when stretched, so d ln m/d ln V is 0.83. The net moment changes by −0.076 and +0.054 μB per formula unit.", "Its elastic constants didn't settle whether the structure is mechanically stable, and these results are for it with its symmetry kept.", "The remaining notes are on the crystal's structure and ground state.", "Without a U, r²SCAN may turn an insulating nitride with moments into a metal: in our tests HSE06 opened a gap of over 0.3 eV in 12 of 40 such metals."]}, "run_times": {"this_property": ["r²SCAN relaxation in a fixed cell, 7 runs (8 atoms, 1,024 k-points, spin-polarised): from 20 s to 32 s (both of those: 3 steps) on 16 vCPUs (AMD EPYC), summing to 3.2 min."]}}